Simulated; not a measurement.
{"formula": "CrPd5Cu2", "space_group": "Pbam", "property": "plasma frequency and Fermi velocity", "method": {"name": "r²SCAN", "program": "The DFT code and BoltzTraP2 26.3.1", "known_error": "In our tests on 28 metals, its plasma frequencies missed the measured ones by 13% in the median and were mostly too high, most of all in the magnets Fe and FeSn, at 1.7 and 2.6 times the measured."}, "notes": ["BoltzTraP2 interpolated the bands from 2771 irreducible k-points. The sums over the Fermi surface are at 300 K, without spin–orbit coupling. The plasma frequency is Drude's, unscreened. All electrons are taken to have one mean free path λ, which isn't calculated. Correlations that make electrons heavier are left out.", "These are the figures of the magnetic order that is given, and can change much with that order.", "The remaining notes are on the crystal's structure and ground state.", "r²SCAN puts the magnetic metals Cr, Fe and Co too low in energy beside many of their compounds, so one that has been made can seem unstable, most of all where that element is among its competing phases.", "r²SCAN can give a metal moments that are too large, or that the real one lacks, and can choose the wrong order."], "values": {"plasma_frequency_eV": 4.34, "rms_fermi_velocity_1e5_m_per_s": 4.52, "resistivity_times_mean_free_path_1e-16_ohm_m2": 13.9, "lowest_plasma_frequency_eV": 3.8, "highest_plasma_frequency_eV": 4.96, "resistivity_times_mean_free_path_along_best_axis_1e-16_ohm_m2": 11.6, "resistivity_times_mean_free_path_along_worst_axis_1e-16_ohm_m2": 17.4, "spin_polarisation_of_current_percent": 2}, "structure": {"cell": {"a": 5.367, "b": 10.64, "c": 3.924}, "sites": [["Cr", "2a", 0, 0, 0], ["Pd", "2c", 0, 0.5, 0], ["Pd", "4g", 0.0396, 0.2434, 0], ["Pd", "4h", 0.2199, 0.8822, 0.5], ["Cu", "4h", 0.2187, 0.6293, 0.5]], "relaxed_in": "r²SCAN", "starting_structure": "a calculated one from the Alexandria database"}, "ground_state": {"method": "r²SCAN", "program": "dft", "energy_above_hull_meV_per_atom": 25, "magnetic_order": "ferromagnetic"}, "notes_on_the_results": {"notes": ["The plasma frequency is 4.96 eV along a, 4.18 along c and 3.80 along b, with a root mean square of 4.34.", "The resistivity times λ is 11.6 × 10⁻¹⁶ Ω m² along a, 14.0 along c and 17.4 along b, with a harmonic mean of 13.9.", "The mean plasma frequency is 3.10 eV for the majority spin and 3.03 eV for the minority spin, which add in squares. In these sums the two spins have 0.36 and 0.13 states per eV and atom, with root-mean-square velocities of 3.76 and 6.17 × 10⁵ m/s. With one relaxation time, the current's spin polarisation is 2%, in favour of the majority spin."]}, "run_times": {"this_property": ["r²SCAN single point with band energies, 28 runs (16 atoms, 448 k-points, spin-polarised): from 42 s (bands at 160 k-points) to 2.4 min (bands at 252 k-points) on 16 vCPUs, summing to 37 min.", "BoltzTraP2, band interpolation and Boltzmann transport, 5 runs (16 atoms, 22 bands): from 8 s (175 irreducible k-points) to 55 s (2,771 irreducible k-points) on 4 vCPUs (AMD EPYC), summing to 96 s.", "Together these used 10 vCPU-hours."]}}